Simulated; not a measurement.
{"formula": "Nb14MoRh", "space_group": "P4/mmm", "property": "optical response and colour of a metal", "method": {"name": "r²SCAN", "program": "dft", "known_error": "In our tests on 21 metals, its reflectance near 633 nm missed the measured one by 4 percentage points in the median, but by 19 to 28 in copper, TiN and AuAl₂, and in an earlier test by 38 in VN."}, "notes": ["The spectrum is that of independent particles, without local fields or spin–orbit coupling. The free electrons' damping isn't calculated, but taken as 0.1 eV. The transitions between bands are smeared by 0.1 eV, and their lifetimes, which would smooth peaks and dips, are left out.", "A reflectance is a flat surface's at normal incidence, and the colour is that of its mirror reflection in daylight. They and ε are means over polarisations. The film is free-standing and has that mean ε, and the sunlight is AM1.5G. The sphere is far smaller than the wavelength, and a value for a range is a mean over photon energy.", "The lowest plasmon is taken as the first energy at which ε₁ rises through zero with an ε₂ under 2, or under 5 if that zero is sharp. The strongest peak of energy loss can lie far higher. Over 8 eV ε₁ often grazes zero, so the plasmon can be many eV wide, and another zero could have counted. Its energy hasn't been tested against measurement."], "values": {"unscreened_plasma_energy_of_free_electrons_eV": 6.78, "least_unscreened_plasma_energy_over_polarisations_eV": 6.73, "polarisation_of_plasmon_and_onset": "none, as they are those of the mean ε", "lowest_plasmon_eV": 10.68, "interband_onset_eV": null, "reflectance_percent": {"450 nm": 59, "550 nm": 63, "633 nm": 64, "650 nm": 65}, "permittivity_at_633_nm": {"ε1": -7.9, "ε2": 28}, "interband_ε2": {"0.5 eV": 81, "0.75 eV": 44, "1 eV": 32, "1.25 eV": 35, "1.5 eV": 31, "2 eV": 27, "3 eV": 18, "5 eV": 17}, "plasmonic_quality_−ε1/ε2_at_633_nm": 0.29, "colour_CIELAB": {"L*": 83, "a*": 1, "b*": 3, "C*": 3}, "sunlight_absorbed_by_an_opaque_piece_percent": 31, "daylight_through_a_10_nm_film_percent": 17, "width_of_hyperbolic_range_eV": 0.0, "absorption_of_a_small_sphere_in_water_um2_per_um3": {"400 to 700 nm": 12, "700 to 1350 nm": 3.5}, "mean_interband_ε2_from_800_to_2500_nm": 40}, "structure": {"cell": {"a": 6.529, "c": 6.565}, "sites": [["Nb", "1a", 0, 0, 0], ["Nb", "1c", 0.5, 0.5, 0], ["Nb", "2e", 0, 0.5, 0.5], ["Nb", "2f", 0, 0.5, 0], ["Nb", "8r", 0.2491, 0.2491, 0.254], ["Mo", "1b", 0, 0, 0.5], ["Rh", "1d", 0.5, 0.5, 0.5]], "relaxed_in": "r²SCAN", "starting_structure": "a calculated one from the Alexandria database"}, "ground_state": {"method": "r²SCAN", "program": "dft", "energy_above_hull_meV_per_atom": 3, "magnetic_order": "none"}, "notes_on_the_results": {"notes": ["The free electrons' plasma energy is 6.78 eV (6.8 across c and 6.7 along c). With the transitions between bands, the lowest plasmon lies at 10.68 eV, where the mean ε₁ rises through zero and ε₂, with the free electrons' part, is 0.95.", "Up to 8 eV, the mean ε₂ of the transitions between bands has a local peak of 21 at 4.7 eV. It is already over 1 at 0.3 eV, the lowest energy that is looked at, so no onset is given. A clear window, in which it stays under 1 just above the plasmon, is looked for only where the plasmon lies under 5 eV.", "The absorption of a small sphere of it in water has no strong, clear peak between 0.5 and 5 eV, but rises to 28 μm² per μm³ by 5 eV. The sphere's plasmon needs ε₁ near −3.5 and a small ε₂.", "From 3.80 eV to 3.85 eV, ε₁ is negative for one polarisation and positive for another. But to count as hyperbolic it has to be larger in size than ε₂ in both, and no such range is 0.05 eV wide. Within that stretch it comes nearest at 3.84 eV, where ε is −0.04 + 17i across c and 0.02 + 17i along c."]}, "run_times": {"this_property": ["r²SCAN single point with independent-particle optics (16 atoms, 250 k-points, 275 bands, k·p interpolation between the k-points): 4.4 min on 4 vCPUs (AMD EPYC)."]}}